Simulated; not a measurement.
{"formula": "CaInGaBi", "space_group": "Pmmm", "property": "orbital make-up of the electronic states", "method": {"name": "r²SCAN+rVV10, with Löwdin's projections of the states", "program": "our DFT code", "known_error": "In our tests on 61 crystals, our DFT code and VASP agreed within 0.05 eV on a centre and 1 point on a share nine times in ten, but another choice of orbitals often changes a share by 10 to 60% of itself, and typically moves a centre by 0.1 eV, or by 0.3 for an early metal's d and 0.7 for a metal's p."}, "notes": ["Our DFT code projects the states on free atoms' orbitals, made orthogonal by Löwdin's method, and our own script averages over energy, so counts and shares are approximate.", "A shell's centre is the mean energy of the middle 80% of its filled states, over all its element's atoms, and its marks are the means around their 10% and 90% points. Its count includes its share of the bonds, so a formally empty shell has one too.", "Energies are from the Fermi level, and states are counted down to −17 eV. A shell may have gaps between its marks, so its centre is a mean and needn't be a level. Weight in a distant band can pull a mark far out, and the centre too.", "Densities of states are of both spins, and are converged to about 5%, except beside narrow peaks and in dips. Those at the Fermi level are averaged over about 0.1 eV, so beside a steep edge they take in its tail.", "The rest of the states lies in shells that aren't named, such as most elements' outer s, or in no orbital, as between the atoms. Most metals' empty p shells aren't projected on, so their neighbours' counts and shares take in part of that weight.", "The empty d shell of Ca is projected on for the shares, and not for the counts.", "The d shell of Ca is wide enough to take in part of the neighbours' states, so its weight at the Fermi level can be too high.", "These states are calculated without spin–orbit coupling, which would split Bi 6p and In 5p."], "values": {"filled_shells": {"In 5s": {"electrons_per_atom": 1.4, "centre_eV": -5.0, "lower_mark_eV": -7.7, "upper_mark_eV": -1.1}, "In 5p": {"electrons_per_atom": 2.0, "centre_eV": null, "lower_mark_eV": null, "upper_mark_eV": -0.6}, "Ga 4s": {"electrons_per_atom": 1.6, "centre_eV": -5.38, "lower_mark_eV": -7.5, "upper_mark_eV": -1.2}, "Ga 4p": {"electrons_per_atom": 2.0, "centre_eV": -2.87, "lower_mark_eV": null, "upper_mark_eV": -0.6}, "Bi 6s": {"electrons_per_atom": 1.8, "centre_eV": -11.0, "lower_mark_eV": -11.8, "upper_mark_eV": -5.4}, "Bi 6p": {"electrons_per_atom": 3.6, "centre_eV": -2.76, "lower_mark_eV": -6.2, "upper_mark_eV": -0.9}}, "states_at_the_fermi_level_per_eV_per_atom": 0.39, "mean_states_per_eV_per_atom_in_ranges_from_the_fermi_level": {"−1.5 to 0 eV": 0.41, "−0.3 to 0 eV": 0.35, "0 to 0.3 eV": 0.44, "0 to 1.5 eV": 0.46}, "shares_at_the_fermi_level_percent": {"Ga 4p": 23, "In 5p": 22, "Bi 6p": 18, "Ca 3d": 17, "In 5s": 7, "Ga 4s": 6, "Bi 6s": 3, "the rest": 4}, "states_at_the_fermi_level_per_eV_per_atom_of_its_element": {"Ca 3d": 0.26, "In 5s": 0.11, "In 5p": 0.34, "Ga 4s": 0.094, "Ga 4p": 0.36, "Bi 6s": 0.041, "Bi 6p": 0.28}}, "structure": {"cell": {"a": 4.503, "b": 4.639, "c": 4.91}, "sites": [["Ca", "1a", 0, 0, 0], ["In", "1g", 0, 0.5, 0.5], ["Ga", "1d", 0.5, 0, 0.5], ["Bi", "1f", 0.5, 0.5, 0]], "relaxed_in": "r²SCAN+rVV10", "starting_structure": "a calculated one from the Alexandria database"}, "ground_state": {"method": "r²SCAN+rVV10", "program": "our DFT code", "energy_above_hull_meV_per_atom": 123, "magnetic_order": "none"}, "notes_on_the_results": {"notes": ["Part of In 5p lies far down, among the s bands, which pull its lower mark down to −9.3 eV, and can pull its centre too, which comes out at −3.24 eV, so neither is given as a value.", "Part of Ga 4p lies far down, among the s bands, which pull its lower mark down to −8.1 eV, so that isn't given as a value.", "Within 1.5 eV of the Fermi level the density of states, per eV and atom and averaged over about 0.1 eV, is highest (0.54) at +1.15 eV. Within 1.5 eV of the Fermi level it is lowest (0.33) at −0.25 eV."]}, "run_times": {"this_property": ["Our DFT code, r²SCAN+rVV10 single point with density of states, 2 runs (4 atoms, 448 k-points, 2,940-point k-mesh for the density of states): 15 to 16 s each on 16 vCPUs (AMD EPYC).", "Of these, the runs added for the analysis of the shells (methods run: r²SCAN+rVV10) used 4.3 vCPU-minutes.", "Of these, the runs added for the analysis of the Fermi level (methods run: r²SCAN+rVV10) used 4.0 vCPU-minutes.", "A calculation may also rest on runs that weren't added for it."]}}